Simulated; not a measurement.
{"formula": "Nb3Pt", "space_group": "Pm-3n", "property": "surface energy and work function", "of": {"face": "(1 1 1)", "terminations": ["Pt, with 3 Nb at 0.75 Å beneath it as cut", "3 Nb, with Pt at 0.75 Å beneath it as cut"]}, "method": {"name": "r²SCAN on a slab", "program": "dft", "known_error": "In our r²SCAN tests, work functions were 0.2 eV too low on average and up to 0.7 (37 faces of 16 crystals), and five elements' mean surface energies within 21% of measurement; compounds' are untested."}, "notes": ["The surface stress is rough: in our test on one face of a metal, it went from 0.8 to 1.9 N/m with the mesh and the thickness.", "The cut breaks 32.4 Nb–Nb (2.59 to 3.17 Å) and 25.9 Nb–Pt (2.89 Å) bonds per nm², for the two new faces together.", "The slab's two sides differ, so its energy and stress are their means, and any pair of numbers is in the order of the terminations.", "The slab is bare and stoichiometric. A learned potential (PET-OMat) chose its cut and starting positions, from which r²SCAN relaxed it, with its middle held. A reconstruction may have been missed, and no other thickness was tried.", "The values leave out spin–orbit coupling."], "values": {"mean_surface_energy_J_per_m2": 2.58, "work_function_eV": [3.91, 3.79], "mean_tensile_surface_stress_averaged_over_directions_N_per_m": 2.0, "outer_atoms_move_out_from_slab_middle_A": [{"Pt": -0.4}, {"Nb": -0.2}]}, "structure": {"cell": {"a": 5.171}, "sites": [["Nb", "6c", 0.25, 0, 0.5], ["Pt", "2a", 0, 0, 0]], "relaxed_in": "r²SCAN", "starting_structure": "a measured one from the Crystallography Open Database", "slab": {"atoms": 32, "thickness_A": 11.9, "surface_cell": {"a": 7.31, "b": 7.31, "gamma": 60.0}}}, "ground_state": {"method": "r²SCAN", "program": "dft", "energy_above_hull_meV_per_atom": 0, "magnetic_order": "none"}, "notes_on_the_results": {"notes": ["Another cut of this face gives 2.57 J/m²."]}, "run_times": {"this_property": ["The learned potential PET-OMat, first guess at the structure, which DFT may not use (8 atoms): 10 s on 4 vCPUs (AMD EPYC).", "The learned potential PET-OMat, screening and relaxations of candidate slabs, 3 runs (at most 112 atoms): from 44 s (1 face) to 3.0 min (8 faces) on 16 vCPUs (AMD EPYC), summing to 4.7 min.", "r²SCAN relaxation in a fixed cell, 6 runs (cell with vacuum): from 2.2 min (24 atoms, 35 k-points, 7 steps) to 19 min (48 atoms, 21 k-points, 7 steps) on 16 vCPUs, summing to 49 min.", "r²SCAN single point, 9 runs: from 12 s (16 atoms, 832 k-points) to 12 min (64 atoms, 40 k-points, cell with vacuum) on 16 vCPUs (AMD EPYC), summing to 24 min.", "r²SCAN single point, 3 runs (8 atoms): from 20 s (1,573 k-points) to 68 s (1,584 k-points) on 4 vCPUs (AMD EPYC), summing to 2.4 min.", "Together these used 21 vCPU-hours.", "These runs were for 6 cuts of its faces together."]}}